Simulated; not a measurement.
{"formula": "NdOCl", "space_group": "P4/nmm", "property": "Seebeck coefficient against doping and temperature", "of": {"carriers": "electrons"}, "method": {"name": "Boltzmann equation at a constant relaxation time, on HSE06's bands without spin–orbit coupling, as our own script fitted them to its levels and r²SCAN's", "program": "Our DFT code and BoltzTraP2 26.3.1", "known_error": "In our only tests with gaps over 1 eV in r²SCAN, on three oxides and TiCoSb, whose gaps reach 2.2 eV, it fell short of all 14 measured coefficients, typically by a third. Those tests were with spin–orbit coupling."}, "notes": ["BoltzTraP2 interpolated the bands from 265 k-points that symmetry leaves distinct, and misses further points near the edges by about 2 meV.", "Each mass is that of one parabolic band with as many electrons and the same conductivity or Seebeck coefficient.", "The values without an axis are for grains of all orientations side by side.", "While one sign of carrier conducts, the coefficient depends on how the relaxation time changes with energy, and not on its length. The second set of values has scattering in proportion to the density of states, which in doped crystals missed measurements by more, nearly always falling short, and sometimes had the wrong sign.", "Doping only moves the Fermi level in the static crystal's bands, which is crude at 10²¹ per cm³. Phonon drag and polarons are left out, and whether the crystal can be so doped or so heated isn't calculated.", "The remaining notes are on the crystal's structure and ground state.", "Nd is calculated as trivalent, with its 4f electrons held in the core, so their moment and levels are left out. Its PAW file is pslibrary's, regenerated with an added f projector that was set by agreement with VASP.", "The gap in r²SCAN is usually too narrow, but the 4f levels that are left out, above all Pr's and Tb's, can really lie inside a wide gap, and make the real one narrower still."], "caution": "Some of these results are doubtful; see the notes after them.", "structure": {"origin_choice": 2, "cell": {"a": 4.051, "c": 6.805}, "sites": [["Nd", "2c", 0.25, 0.25, 0.1739], ["O", "2a", 0.75, 0.25, 0], ["Cl", "2c", 0.25, 0.25, 0.6284]], "relaxed_in": "r²SCAN", "starting_structure": "a measured one from the Crystallography Open Database"}, "values": {"net_doping_per_cm3": [1e+18, 1e+19, 1e+20, 1e+21], "seebeck_coefficient_microvolt_per_K": {"300 K": [-406, -215, -69, null], "600 K": [-496, -301, -126, null], "900 K": [-556, -360, -180, -114]}, "seebeck_coefficient_with_scattering_by_density_of_states_microvolt_per_K": {"300 K": [-357, -173, -46, null], "600 K": [-449, -255, -90, null], "900 K": [-501, -305, -126, 15]}, "seebeck_coefficient_by_axis_microvolt_per_K": {"a": {"300 K": [-406, -216, -69, null], "600 K": [-497, -301, -127, null], "900 K": [-557, -361, -181, -117]}, "c": {"300 K": [-406, -215, -69, null], "600 K": [-496, -300, -125, null], "900 K": [-554, -357, -175, -105]}}, "conductivity_over_relaxation_time_1e18_per_ohm_m_s": {"300 K": [0.056, 0.56, 5.4, null], "600 K": [0.055, 0.55, 5.4, null], "900 K": [0.053, 0.53, 5.1, 34]}, "conductivity_over_relaxation_time_by_axis_1e18_per_ohm_m_s": {"a": {"300 K": [0.063, 0.63, 6.1, null], "600 K": [0.062, 0.62, 6.1, null], "900 K": [0.06, 0.6, 5.8, 40]}, "c": {"300 K": [0.041, 0.41, 4.0, null], "600 K": [0.041, 0.4, 3.9, null], "900 K": [0.039, 0.39, 3.7, 23]}}, "fermi_level_above_the_conduction_band_bottom_eV": {"300 K": [-0.06, 0.01, 0.15, null], "600 K": [-0.17, -0.04, 0.13, null], "900 K": [-0.3, -0.12, 0.1, 0.45]}, "conductivity_mass_in_electron_masses": {"300 K": [0.5, 0.51, 0.52, null], "600 K": [0.51, 0.51, 0.53, null], "900 K": [0.53, 0.53, 0.55, 0.82]}, "seebeck_mass_in_electron_masses": {"300 K": [0.51, 0.51, 0.51, null], "600 K": [0.51, 0.51, 0.52, null], "900 K": [0.54, 0.55, 0.58, 1.4]}, "highest_power_factor_over_relaxation_time_1e10_W_per_m_K2_s": {"300 K": 3.0, "600 K": 21, "900 K": 45}, "doping_at_that_power_factor_per_cm3": {"300 K": 3e+19, "600 K": 9e+20, "900 K": 1e+21}, "seebeck_coefficient_at_that_power_factor_microvolt_per_K": {"300 K": -132, "600 K": -76, "900 K": -114}, "with_a_coefficient_of_at_least_100_microvolt_per_K": {"highest_power_factor_over_relaxation_time_1e10_W_per_m_K2_s": {"600 K": 8.6}, "doping_at_that_power_factor_per_cm3": {"600 K": 1e+20}, "seebeck_coefficient_at_that_power_factor_microvolt_per_K": {"600 K": -126}}, "gap_of_these_bands_eV": 6.06}, "ground_state": {"method": "r²SCAN", "program": "our DFT code", "energy_above_hull_meV_per_atom": 0, "magnetic_order_without_4f_moments": "none"}, "notes_on_the_results": {"notes": ["The bands are r²SCAN's, corrected by a fit to HSE06's own levels at 60 k-points. Near the edges the fit misses a point that is left out of it by about 2 meV, on average.", "The bands have a gap of 6.06 eV, against a gap of 5.19 eV in r²SCAN. The 4f electrons of Nd are held in the core. That leaves out their moments, which would scatter the carriers, and their levels, which may lie in the gap and trap them.", "Within 0.3 eV of their bottom, the conduction bands have minima at Γ (one valley).", "These bands leave out spin–orbit coupling, which our DFT code can't give with the PAW files that we made to hold 4f in the core. It would change the coefficient wherever it splits or moves a band's edge. In VASP's r²SCAN, the bands have a gap of 5.12 eV with it, and a gap of 5.18 eV without.", "A null Seebeck coefficient at one doping is where the Fermi level would lie over 0.5 eV beyond the gap, which wasn't calculated.", "The highest power factor is sought among the dopings of 10¹⁷ to 10²¹ per cm³ that give the coefficient the carriers' own sign, and leave the Fermi level within 0.5 eV of the gap. At 600 and 900 K it is still rising at one of those limits. At 600 K its coefficient is under 100 μV/K in size, so the carriers' own conduction of heat would leave a poor thermoelectric."]}, "run_times": {"this_property": ["Our DFT code, r²SCAN single point with band energies, 6 runs (6 atoms, 96 k-points): from 6 s (bands at 7 k-points) to 11 s (bands at 196 k-points) on 4 vCPUs (AMD EPYC), summing to 48 s.", "Gaussian-process model of a hybrid's correction to the bands, 3 runs: 1 to 2 s each on 4 vCPUs (AMD EPYC), summing to 5 s.", "Our DFT code, HSE06 single point with band energies, 2 runs (6 atoms, 75 k-points, light settings): 91 s (bands at 20 k-points) and 1.9 min (bands at 28 k-points) on 16 vCPUs (AMD EPYC).", "BoltzTraP2, band interpolation and Boltzmann transport (6 atoms, 10 bands, 265 irreducible k-points): 8 s on 4 vCPUs (AMD EPYC).", "BoltzTraP2, band interpolation and search for valleys (6 atoms, 10 bands, 265 irreducible k-points): 4 s on 4 vCPUs (AMD EPYC).", "Together these used 59 vCPU-minutes."]}}